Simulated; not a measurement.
{"material": "amorphous Ge₃₂Sb₃₀Se₁₉Te₁₉", "family": "selector and phase-change alloys", "design": {"base": "Ge", "second": "Se", "second_percent": 19, "third": "Te", "third_percent": 19, "fourth": "Sb", "fourth_percent": 30}, "nominal_atomic_percent": {"Ge": 32.0, "Sb": 30.0, "Se": 19.0, "Te": 19.0}, "method": "One cell of this glass, which learned potentials quenched from the melt and DFT then relaxed. One cell's values scatter about the glass's. The melts were cooled under a load, which was chosen to bring six trial glasses near their measured densities. So fast a quench leaves more disorder than a real glass has, and the composition may really crystallise or unmix. VASP then calculated the cells in r²SCAN+rVV10 at one k-point, without spin. A cell counts as relaxed if no force is over 0.15 eV/Å. A learned potential proposes how the ions follow a strain or a field, and directions in which it slides are pinned. That can leave one cell's modulus a fifth too high. The moduli are Voigt's averages, an upper bound. Neighbours are counted within 0.4 Å of the sum of their covalent radii but not across four-membered rings, and their means are over the atoms. The mean bond length averages each kind of bond's median. The formation energy is from the elements' crystals and molecules, whose runs had their own cutoff and k-meshes, with no correction. The electrons' responses are plain r²SCAN's. The spectrum is of independent electrons on a finer mesh, with the empty bands raised by HSE06's shift. Tauc's line is fitted where α is 100,000 to 400,000 per cm. The index is at 1550 nm, from that spectrum alone. The index leaves out the defects' absorption, below the Tauc gap or under 0.25 eV in r²SCAN. A nearly gapless cell's index can be a fifth from the others'.", "check_against_measurements": {"summary": "Against measurements on chalcogenide films and glasses, this method's mean error, and its root-mean-square error in a change, were: density 3% low and 4% (32 cases, and 1 with no value); Young's modulus 14% low and 20% (32 cases); index 7% high and 11% (18 cases); dielectric constant κ 4% high and 24% (8 cases, and 2 with no value); Tauc gap 22% low and 29% (27 cases). Over amorphous materials of all sorts, they were 1% high and 2% for 50 bond lengths, and 1% high and 13% for 53 coordination numbers. Between like materials the Tauc gap did no better than predicting no change. There were too few cases to judge dielectric constant κ. No formation energy or thermal conductivity was compared.", "properties": {"density": {"bar": "met", "least_change_taken_as_resolved": "10%"}, "Young's modulus": {"bar": "missed, with an error in a change of 20%, against a bar of 13% and 44% for predicting no change", "least_change_taken_as_resolved": "22%"}, "refractive index": {"bar": "missed, with an error in a change of 11%, against a bar of 3.5% and 22% for predicting no change", "least_change_taken_as_resolved": "13%"}, "mean bond length": {"bar": "missed, with an error in a change of 2.7% among films, against a bar of 2% and 22% for predicting no change", "least_change_taken_as_resolved": "4%"}, "mean coordination number": {"bar": "missed, with an error in a change of 13% (15% among films), against a bar of 10% and 69% for predicting no change", "least_change_taken_as_resolved": "17%"}}, "failed": {"Tauc gap, between like materials": "an error in a change of 29%, against a bar of 9% and 24% for predicting no change"}}, "atoms_in_the_cell": {"Ge": 32, "Sb": 30, "Se": 19, "Te": 19}, "density_g_per_cm3": 5.489, "youngs_modulus_gpa": 31.402, "mean_coordination": 3.08, "mean_bond_length_angstrom": 2.683, "formation_energy_ev_per_atom": 0.007, "bulk_modulus_gpa": 23.437, "shear_modulus_gpa": 12.298, "failures": [], "structure_from_the_learned_potential": {"cubic_cell_side_angstrom": 14.342, "positions_angstrom": {"Ge": [[11.767, 13.584, 10.646], [14.121, 13.817, 9.918], [13.854, 9.801, 5.899], [1.399, 14.319, 11.713], [14.334, 1.171, 6.063], [14.013, 1.296, 12.896], [8.237, 13.432, 10.235], [6.973, 6.415, 12.782], [2.902, 5.243, 6.981], [2.374, 7.997, 0.661], [11.436, 13.586, 6.501], [7.157, 12.693, 2.55], [6.296, 0.627, 6.394], [12.874, 7.282, 8.999], [4.522, 7.565, 9.666], [0.565, 8.418, 9.696], [11.527, 1.101, 12.337], [6.261, 0.689, 3.111], [5.786, 14.076, 10.532], [8.627, 8.96, 0.945], [11.586, 11.141, 10.532], [8.946, 12.958, 0.775], [5.727, 0.356, 13.724], [9.129, 4.883, 12.513], [12.052, 8.682, 7.151], [13.759, 6.348, 12.398], [13.645, 12.209, 6.525], [11.122, 0.533, 8.669], [9.676, 5.451, 8.738], [11.017, 2.254, 0.771], [4.609, 3.858, 3.955], [7.686, 3.854, 6.043]], "Sb": [[7.501, 12.75, 7.379], [14.005, 10.288, 11.441], [3.174, 13.987, 1.067], [13.407, 8.71, 3.484], [4.633, 6.931, 1.635], [2.26, 3.71, 0.332], [2.311, 6.84, 11.048], [3.533, 11.152, 7.77], [8.714, 8.963, 9.514], [11.842, 11.099, 3.033], [0.735, 6.25, 5.861], [4.826, 11.624, 1.61], [3.377, 2.792, 6.086], [10.7, 7.109, 10.563], [2.298, 12.337, 13.191], [8.68, 3.44, 10.214], [3.733, 11.429, 4.255], [10.648, 7.139, 5.458], [0.419, 13.645, 2.204], [1.412, 9.882, 2.305], [11.509, 2.827, 10.174], [11.41, 6.18, 1.496], [9.645, 10.125, 4.614], [1.614, 8.787, 7.201], [10.548, 10.669, 8.097], [13.766, 4.933, 8.1], [2.879, 1.699, 10.298], [8.491, 0.317, 12.994], [9.118, 12.96, 4.923], [10.585, 10.771, 0.349]], "Se": [[5.861, 2.756, 7.501], [6.489, 6.364, 10.397], [2.973, 5.314, 2.997], [7.621, 9.766, 2.989], [5.178, 2.548, 2.057], [4.569, 0.069, 4.776], [2.199, 4.769, 9.179], [12.189, 1.049, 5.11], [1.139, 13.479, 5.597], [8.712, 0.8, 8.436], [3.074, 8.862, 4.056], [4.135, 13.964, 8.8], [5.241, 1.872, 11.688], [6.417, 5.246, 4.473], [0.181, 1.469, 8.51], [7.927, 1.576, 4.748], [8.882, 6.634, 1.498], [0.339, 11.824, 8.719], [5.185, 12.645, 12.417]], "Te": [[14.119, 1.89, 1.128], [11.795, 4.662, 13.35], [6.551, 8.942, 13.678], [8.386, 2.91, 14.309], [11.197, 4.536, 6.754], [8.284, 7.036, 7.048], [12.908, 8.656, 13.51], [5.772, 10.588, 6.042], [2.92, 9.118, 12.786], [0.829, 3.135, 4.614], [0.557, 6.013, 0.546], [11.086, 3.891, 3.008], [4.707, 5.197, 13.71], [4.825, 6.95, 7.135], [10.614, 14.314, 2.236], [13.886, 12.27, 14.279], [4.959, 10.14, 9.95], [1.007, 3.471, 12.054], [9.371, 10.66, 11.845]]}}, "structure_relaxed_by_dft": {"cubic_cell_side_angstrom": 14.415, "positions_angstrom": {"Ge": [[11.857, 13.653, 10.734], [14.191, 13.896, 9.916], [13.879, 9.843, 5.894], [1.405, 14.377, 11.737], [14.341, 1.194, 6.118], [14.092, 1.33, 12.908], [8.356, 13.31, 10.412], [6.987, 6.423, 12.793], [2.892, 5.298, 6.909], [2.474, 8.053, 0.597], [11.431, 13.609, 6.6], [7.165, 12.654, 2.626], [6.398, 0.686, 6.296], [12.954, 7.33, 9.051], [4.584, 7.615, 9.588], [0.592, 8.475, 9.696], [11.598, 1.135, 12.409], [6.404, 0.71, 3.008], [5.786, 13.846, 10.632], [8.668, 8.98, 0.972], [11.736, 11.166, 10.649], [8.923, 12.944, 0.796], [5.657, 0.242, 13.788], [9.247, 4.908, 12.718], [12.091, 8.747, 7.221], [14.032, 6.441, 12.533], [13.642, 12.251, 6.51], [11.08, 0.491, 8.775], [9.696, 5.468, 8.828], [11.04, 2.252, 0.639], [4.688, 3.862, 3.914], [7.72, 3.876, 6.102]], "Sb": [[7.537, 12.907, 7.358], [14.216, 10.344, 11.485], [2.97, 14.177, 1.143], [13.452, 8.797, 3.449], [4.763, 6.965, 1.566], [2.383, 3.689, 0.479], [2.372, 6.898, 10.998], [3.674, 11.322, 8.095], [8.842, 8.912, 9.693], [11.791, 11.153, 3.192], [0.658, 6.416, 5.928], [4.705, 11.823, 1.672], [3.359, 2.807, 6.016], [10.848, 7.057, 10.66], [2.038, 12.436, 13.393], [8.732, 3.481, 10.383], [3.639, 11.586, 4.318], [10.707, 7.153, 5.541], [0.186, 13.77, 2.167], [1.377, 9.944, 2.171], [11.527, 2.821, 10.242], [11.544, 6.16, 1.485], [9.568, 10.135, 4.689], [1.606, 8.879, 7.186], [10.562, 10.688, 8.249], [13.832, 4.986, 8.125], [2.905, 1.788, 10.437], [8.369, 0.119, 13.052], [9.201, 13.026, 4.947], [10.654, 10.804, 0.469]], "Se": [[5.871, 2.708, 7.508], [6.471, 6.346, 10.414], [3.081, 5.373, 2.966], [7.559, 9.755, 2.992], [5.311, 2.614, 1.98], [4.67, 0.137, 4.705], [2.319, 4.785, 9.145], [12.148, 1.092, 5.273], [1.053, 13.571, 5.595], [8.656, 0.751, 8.684], [3.041, 9.032, 3.971], [4.196, 13.888, 8.77], [5.335, 1.681, 11.65], [6.489, 5.266, 4.489], [0.215, 1.491, 8.555], [8.047, 1.646, 4.718], [8.993, 6.649, 1.45], [0.254, 11.876, 8.716], [4.972, 12.574, 12.562]], "Te": [[14.215, 2.009, 1.093], [12.043, 4.698, 13.387], [6.537, 8.898, 13.8], [8.411, 2.845, 14.259], [11.25, 4.572, 6.839], [8.337, 7.12, 7.136], [13.137, 8.752, 13.593], [5.708, 10.804, 6.1], [3.067, 9.175, 12.762], [0.802, 3.097, 4.597], [0.664, 6.06, 0.616], [11.094, 3.84, 2.914], [4.691, 5.262, 13.697], [4.886, 6.935, 7.07], [10.566, 0.083, 2.184], [13.575, 12.757, 14.164], [5.332, 10.127, 10.029], [1.273, 3.479, 12.172], [9.527, 10.632, 12.001]]}}, "run_times": ["melt and quench on a learned NEP in LAMMPS, and an anneal on PET-MAD-S 1.6, 6 runs (100 atoms): 1,078 to 1,166 s each on 4 vCPUs (AMD EPYC).", "r²SCAN+rVV10 relaxation in VASP, 6 runs (100 atoms): 476 to 1,436 s each on 16 vCPUs (AMD EPYC, Intel Xeon).", "r²SCAN response to a field in VASP (100 atoms): 3,689 s on 16 vCPUs (AMD EPYC).", "r²SCAN+rVV10 force constants in VASP (100 atoms): 466 s on 16 vCPUs (Intel Xeon).", "r²SCAN+rVV10 elastic constants in VASP, 6 runs (100 atoms): 625 to 1,581 s each on 16 vCPUs (AMD EPYC, Intel Xeon).", "HSE06 levels in VASP, 4 runs (100 atoms): 151 to 198 s each on 16 vCPUs (AMD EPYC, Intel Xeon).", "r²SCAN optical spectrum in VASP, 4 runs (100 atoms): 442 to 545 s each on 16 vCPUs (AMD EPYC, Intel Xeon).", "r²SCAN response to a field in VASP, with no result, 3 runs: 76 to 94 s each on 16 vCPUs (AMD EPYC, Intel Xeon)."]}